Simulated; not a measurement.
{"formula": "BaGaAlS4", "space_group": "P4/nbm", "property": "spin–orbit splittings at the band edges", "method": {"name": "r²SCAN with spin–orbit coupling", "program": "dft", "known_error": "In our tests on 11 semiconductors with no atom heavier than tellurium, r²SCAN's split-off energies were typically 5% under the measured ones (in Carrier and Wei, arXiv:cond-mat/0403409), while its gaps are usually too narrow, and its spin splittings have had only one test against measurement (Sakano et al., arXiv:1205.3005)."}, "notes": ["The bands, and so the gap, were made self-consistent with spin–orbit coupling, with no atom moved.", "The crystal has an inversion, which with time reversal keeps every level twofold, so no band's spins are split.", "The remaining notes are on the crystal's structure and ground state.", "The gap in r²SCAN+rVV10 is typically 20 to 30% too narrow, by our tests."], "structure": {"origin_choice": 2, "cell": {"a": 7.745, "c": 5.927}, "sites": [["Ba", "2a", 0.25, 0.25, 0], ["Ga", "2d", 0.75, 0.25, 0.5], ["Al", "2c", 0.75, 0.25, 0], ["S", "8m", 0.0925, 0.9075, 0.2464]], "relaxed_in": "r²SCAN+rVV10", "starting_structure": "a calculated one, made by putting other elements into a structure from the Materials Project or the Crystallography Open Database and relaxing it with the learned potential PET-OMat"}, "values": {"r²SCAN_gap_without_the_coupling_eV": 3.19, "r²SCAN_gap_with_the_coupling_eV": 3.15, "valence_top_at": "Γ", "conduction_bottom_at": "Z", "valence_spin_splitting_meV": 0, "valence_spin_splitting_coefficient_α_eV_Å": 0, "conduction_spin_splitting_meV": 0, "conduction_spin_splitting_coefficient_α_eV_Å": 0}, "ground_state": {"method": "r²SCAN+rVV10", "program": "dft", "energy_above_hull_meV_per_atom": 12, "magnetic_order": "none"}, "notes_on_the_results": {"notes": ["Without the coupling, neither edge is a threefold level that lies clear of the other bands, so no split-off energy is given."]}, "run_times": {"this_property": ["r²SCAN single point, 2 runs (14 atoms): 9 s (36 k-points) and 15 s (175 k-points) on 4 vCPUs (AMD EPYC).", "r²SCAN single point with band energies, 2 runs (14 atoms, 36 k-points): 8 s (bands at 6 k-points) and 16 s (bands at 36 k-points) on 4 vCPUs (AMD EPYC).", "r²SCAN+SOC single point with band energies (14 atoms, 36 k-points, with a search for the band edges over many further k-points): 18 s on 16 vCPUs (AMD EPYC).", "Together these used 8.0 vCPU-minutes."]}}